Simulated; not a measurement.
{"formula": "La2ScZnO", "space_group": "P4/mmm", "property": "plasma frequency and Fermi velocity", "method": {"name": "r²SCAN", "program": "The DFT code and BoltzTraP2 26.3.1", "known_error": "In our tests on 28 metals, its plasma frequencies missed the measured ones by 13% in the median and were mostly too high, most of all in the magnets Fe and FeSn, at 1.7 and 2.6 times the measured."}, "notes": ["BoltzTraP2 interpolated the bands from 180 irreducible k-points. The sums over the Fermi surface are at 300 K, without spin–orbit coupling. The plasma frequency is Drude's, unscreened. All electrons are taken to have one mean free path λ, which isn't calculated. Correlations that make electrons heavier are left out.", "These are the figures of the magnetic order that is given, and can change much with that order."], "caution": "The crystal's structure or ground state is in some doubt; see the notes after the results.", "structure": {"cell": {"a": 5.239, "c": 4.159}, "sites": [["La", "2e", 0, 0.5, 0.5], ["Sc", "1a", 0, 0, 0], ["Zn", "1c", 0.5, 0.5, 0], ["O", "1b", 0, 0, 0.5]], "relaxed_in": "r²SCAN", "starting_structure": "a calculated one from the Alexandria database"}, "values": {"plasma_frequency_eV": 3.29, "rms_fermi_velocity_1e5_m_per_s": 3.41, "resistivity_times_mean_free_path_1e-16_ohm_m2": 16.7, "lowest_plasma_frequency_eV": 3.11, "highest_plasma_frequency_eV": 3.38, "resistivity_times_mean_free_path_along_best_axis_1e-16_ohm_m2": 15.4, "resistivity_times_mean_free_path_along_worst_axis_1e-16_ohm_m2": 20.0, "spin_polarisation_of_current_percent": -8}, "ground_state": {"method": "r²SCAN", "program": "dft", "energy_above_hull_meV_per_atom": 84, "magnetic_order": "ferromagnetic"}, "notes_on_the_results": {"notes": ["The plasma frequency is 3.38 eV in the ab plane and 3.11 along c, with a root mean square of 3.29.", "The resistivity times λ is 15.4 × 10⁻¹⁶ Ω m² in the ab plane and 20.0 along c, with a harmonic mean of 16.7.", "The mean plasma frequency is 2.24 eV for the majority spin and 2.42 eV for the minority spin, which add in squares. In these sums the two spins have 0.45 and 0.36 states per eV and atom, with root-mean-square velocities of 3.12 and 3.74 × 10⁵ m/s. With one relaxation time, the current's spin polarisation is 8%, in favour of the minority spin.", "The remaining notes are on the crystal's structure and ground state.", "DFT often gives a metal weak moments that the real one lacks, so this one's may not be real."]}, "run_times": {"this_property": ["r²SCAN single point with band energies (5 atoms, 768 k-points, bands at 80 k-points, spin-polarised): 33 s on 4 vCPUs (AMD EPYC).", "r²SCAN single point with band energies, 2 runs (5 atoms, 768 k-points, spin-polarised): 10 s (bands at 180 k-points) and 15 s (bands at 320 k-points) on 16 vCPUs (AMD EPYC).", "BoltzTraP2, band interpolation and Boltzmann transport, 2 runs (5 atoms): 4 s (8 bands, 80 irreducible k-points) and 4 s (9 bands, 180 irreducible k-points) on 4 vCPUs (AMD EPYC).", "Together these used 9.4 vCPU-minutes."]}}